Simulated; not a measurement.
{"formula": "BaP3", "space_group": "C2/m", "property": "effective masses", "method": {"name": "r²SCAN without spin–orbit coupling or phonons, as the bare bands' conductivity masses, averaged over each edge's carriers at 300 K", "program": "The DFT code and BoltzTraP2 26.3.1", "known_error": "In our tests against HSE06 with spin–orbit coupling, r²SCAN's mean masses were 8% off for the electrons of 12 semiconductors and 13% off for the holes of nine, which were mostly too light."}, "notes": ["A carrier's mass is the harmonic mean over directions.", "The distance to the next band is the least at one k-point, among the states within 0.1 eV of the edge.", "Coordinates of k are in the reciprocal axes of the conventional cell.", "The remaining notes are on the crystal's structure and ground state.", "A crystal with this formula and space group has been made, but this one began from another, predicted structure, and needn't have the same arrangement of atoms."], "caution": "The crystal's structure or ground state is in some doubt; see the notes after the results.", "values": {"electron_mass_mₑ": 0.49, "electron_masses_by_direction_mₑ": {"along b": 0.26, "at 2° from the normal to the ab plane": 0.64, "at 2° from a": 1.5}, "electron_density_of_states_mass_mₑ": 0.63, "effective_density_of_conduction_states_at_300_K_per_cm3": 1.3e+19, "conduction_bottom_at": "Γ", "distance_to_the_next_conduction_band_eV": 0.69, "hole_mass_mₑ": 0.99, "hole_masses_by_direction_mₑ": {"along b": 0.41, "at 18° from [101]": 2.2, "along [10−1]": 8.5}, "hole_density_of_states_mass_mₑ": 1.9, "effective_density_of_valence_states_at_300_K_per_cm3": 6.5e+19, "valence_top_at": "zone-boundary point k = (0, 0, 0.5)", "distance_to_the_next_valence_band_eV": 0.44}, "structure": {"cell": {"a": 12.009, "b": 7.548, "c": 8.969, "beta": 102.49}, "sites": [["Ba", "4i", 0.0421, 0, 0.2432], ["Ba", "4i", 0.2888, 0, 0.7233], ["P", "4i", 0.3335, 0, 0.3405], ["P", "4i", 0.4082, 0, 0.1311], ["P", "8j", 0.093, 0.2687, 0.5267], ["P", "8j", 0.1547, 0.2492, 0.9811]], "relaxed_in": "r²SCAN", "starting_structure": "a guess, made by putting other elements into another crystal's structure, and relaxing or resizing it with learned potentials"}, "ground_state": {"method": "r²SCAN", "program": "dft", "energy_above_hull_meV_per_atom": 11, "magnetic_order": "none"}, "notes_on_the_results": {"notes": ["The remaining notes are on the crystal's structure and ground state.", "The crystal lies 11 meV per atom above another structure of this formula, one from the Materials Project in space group C2/m too but with its atoms arranged differently.", "At its size, the gap in r²SCAN is typically 20 to 40% too narrow, by our tests, and can be under half the real one."]}, "run_times": {"this_property": ["r²SCAN single point with band energies, 6 runs (16 atoms, 72 k-points): from 9 s (bands at 43 k-points) to 21 s (bands at 320 k-points) on 16 vCPUs (AMD EPYC), summing to 87 s.", "BoltzTraP2, band interpolation and Boltzmann transport (16 atoms, 2 bands, 707 irreducible k-points): 23 s on 4 vCPUs (AMD EPYC).", "Together these used 25 vCPU-minutes."]}}